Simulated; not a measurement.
{"formula": "Ba2Zn4Ga3Al", "space_group": "P-4m2", "property": "electric field gradients and quadrupole couplings", "method": {"name": "r²SCAN", "program": "dft", "known_error": "In our tests on 74 crystals, 83 quadrupole couplings of various elements lay typically 10% from the measured ones, and within 25% four times in five, though small ones can be far off."}, "notes": ["The gradients are for atoms at rest. Vzz is the tensor's principal value of largest size. A coupling is the size of eQVzz/h, for the isotope's tabulated quadrupole moment Q (Stone, IAEA, INDC(NDS)-0833, 2021). A site's number counts its element's sites in the structure's order."], "structure": {"cell": {"a": 4.46, "c": 11.062}, "sites": [["Ba", "2g", 0, 0.5, 0.246], ["Zn", "1a", 0, 0, 0], ["Zn", "1b", 0.5, 0.5, 0], ["Zn", "2g", 0, 0.5, 0.6305], ["Ga", "1c", 0.5, 0.5, 0.5], ["Ga", "2g", 0, 0.5, 0.8755], ["Al", "1d", 0, 0, 0.5]], "relaxed_in": "r²SCAN", "starting_structure": "a calculated one from the Alexandria database"}, "values": {"sites": {"Ba": {"Vzz_1e21_V_per_m2": 3.58, "asymmetry": 0.3, "isotope": "137Ba", "quadrupole_coupling_size_MHz": 20.4, "highest_NQR_line_MHz": 10.4}, "Zn1": {"Vzz_1e21_V_per_m2": -1.82, "asymmetry": 0.0, "isotope": "67Zn", "quadrupole_coupling_size_MHz": 5.37, "highest_NQR_line_MHz": 1.61}, "Zn2": {"Vzz_1e21_V_per_m2": -1.85, "asymmetry": 0.0, "isotope": "67Zn", "quadrupole_coupling_size_MHz": 5.45, "highest_NQR_line_MHz": 1.64}, "Zn3": {"Vzz_1e21_V_per_m2": -0.96, "asymmetry": 0.08, "isotope": "67Zn", "quadrupole_coupling_size_MHz": 2.82, "highest_NQR_line_MHz": 0.844}, "Ga1": {"Vzz_1e21_V_per_m2": -4.53, "asymmetry": 0.0, "isotope": "69Ga", "quadrupole_coupling_size_MHz": 18.7, "highest_NQR_line_MHz": 9.36}, "Ga2": {"Vzz_1e21_V_per_m2": 1.88, "asymmetry": 0.13, "isotope": "69Ga", "quadrupole_coupling_size_MHz": 7.79, "highest_NQR_line_MHz": 3.91}, "Al": {"Vzz_1e21_V_per_m2": -2.09, "asymmetry": 0.0, "Vzz_axis": "along c", "isotope": "27Al", "quadrupole_coupling_size_MHz": 7.41, "highest_NQR_line_MHz": 2.22}}}, "ground_state": {"method": "r²SCAN", "program": "dft", "energy_above_hull_meV_per_atom": 39, "magnetic_order": "none"}, "notes_on_the_results": {"notes": ["By Löwdin's projections, Al's p orbital along the axis of Vzz holds 0.96 electrons, and the two across it 0.74 each on average. These counts move charge from anions to cations, so they compare only between sites with like neighbours, and to about 0.03 electron. In our tests such counts followed large changes of a gradient, but not always those of about 10%.", "At Ba, Zn1, Zn2, Zn3, Ga1 and Ga2, a coarser mesh of k-points may change the gradient by up to a quarter, or by 0.04 × 10²¹ V/m² where it is small."]}, "run_times": {"this_property": ["r²SCAN single point with electric field gradients (10 atoms, 1,690 k-points): 23 s on 16 vCPUs (AMD EPYC).", "r²SCAN single point with electric field gradients (10 atoms, 784 k-points): 47 s on 4 vCPUs (AMD EPYC).", "r²SCAN single point (10 atoms, 384 k-points): 39 s on 4 vCPUs (AMD EPYC).", "Together these used 12 vCPU-minutes."]}}